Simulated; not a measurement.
{"formula": "SiS2", "space_group": "P2_1/c", "property": "point defect", "of": {"defect": "Si on S's site", "site": ["S", "4e", 0.4054, 0.1372, 0.5843]}, "method": {"name": "r²SCAN supercell at one k-point, searched from several starting structures in PBEsol, corrected for its size, and set against HSE06's band edges", "program": "VASP 6.6.1, with our DFT code for the band edges and the permittivity, and pydefect 0.10.1 for the correction"}, "notes": ["The remaining notes are on the crystal's structure and ground state.", "The gap in r²SCAN is typically 20 to 30% too narrow, by our tests."], "caution": "Some of these results are doubtful; see the notes after them.", "structure": {"cell": {"a": 7.39, "b": 7.52, "c": 15.081, "beta": 101.89}, "sites": [["Si", "4e", 0.0591, 0.1406, 0.3365], ["Si", "4e", 0.1966, 0.1294, 0.6645], ["Si", "4e", 0.3653, 0.1295, 0.0009], ["S", "4e", 0.0863, 0.611, 0.9036], ["S", "4e", 0.0894, 0.1276, 0.921], ["S", "4e", 0.2242, 0.6228, 0.2308], ["S", "4e", 0.2554, 0.1409, 0.2495], ["S", "4e", 0.4054, 0.1372, 0.5843], ["S", "4e", 0.4143, 0.6184, 0.5713]], "relaxed_in": "r²SCAN", "starting_structure": "a calculated one from the Materials Project"}, "values": {"host_band_gap_eV": 3.86, "stable_charges": [2, 1, 0, -1], "transition_levels": [{"charges": "+2/+1", "above_valence_band_eV": 0.91, "below_conduction_band_eV": 2.95}, {"charges": "+1/0", "above_valence_band_eV": 1.29, "below_conduction_band_eV": 2.57}, {"charges": "0/-1", "above_valence_band_eV": 2.73, "below_conduction_band_eV": 1.13}], "formation_energy_with_fermi_level_at_valence_band_top_eV": {"+2": 0.12, "+1": 1.03, "0": 2.32, "-1": 5.05, "-2": 9.08}, "formation_energy_with_fermi_level_in_mid_gap_eV": 2.32, "growth_for_these_energies": {"favours_the_defect": "most", "chemical_potentials_from_elements_at_0_K_eV": {"Si": 0.0, "S": -1.11}, "in_equilibrium_with": ["elemental Si"]}, "opposite_growth": {"chemical_potentials_from_elements_at_0_K_eV": {"Si": -2.23, "S": 0.0}, "in_equilibrium_with": ["elemental S"], "adds_to_formation_energy_eV": 3.34}, "unpaired_electrons": {"+2": 0, "+1": 1, "0": 0, "-1": 1}, "capture_of_a_carrier": {"charge_before": 1, "captures": "electron", "zero_phonon_line_eV": 2.57, "relaxation_energy_eV": 0.61, "mean_phonon_energy_meV": 35, "huang_rhys_factor": 17.4, "classical_barrier_to_nonradiative_capture_eV": 1.57, "emission_peak_if_radiative_eV": 1.96, "emission_width_at_300_K_eV": 0.45}}, "ground_state": {"method": "r²SCAN", "program": "our DFT code", "energy_above_hull_meV_per_atom": 18, "magnetic_order": "none"}, "notes_on_the_results": {"notes": ["Charges from +2 to −2 were calculated, in a supercell of 72 atoms whose images lie 10.5 Å apart. There, at one mean-value k-point, away from Γ, VASP relaxed 18 defect structures with PBEsol, and then, with r²SCAN, the best at each charge that the defect held. A relaxation stops, often at its first step in the second functional, once it is predicted to gain under 4 meV more in the first or 8 meV in the second, and that gain is counted. One that runs out of steps may have up to 50 meV left. The size correction (after Kumagai and Oba) uses a static permittivity of 5.5 to 6.4 by axis. Of three sites it is on the one that is lowest at a charge of −2, by 0.30 and 0.59 eV in PBEsol. Its other charges were started only there, and on another site its levels may differ. Of the six sites that S has, only three were calculated.", "Aligned by the mean electrostatic potential, HSE06's valence-band top lies 0.46 eV below r²SCAN's, and its conduction-band bottom 0.20 eV above r²SCAN's, whose gap is 3.20 eV with the supercell's settings. Unless it is said below, a deep level stays put while those edges move, so its depth changes by that edge's shift.", "At a charge of −1, with one unpaired electron and 67% of the atoms' spin on one Si, it has 2 Si at 2.31 Å, where S had 2 Si at 2.15 Å, and lies 0.4 Å off the site. At a charge of 0, it has 2 Si at 2.25 to 2.34 Å and 1 S at 2.37 Å, where S had 2 Si at 2.15 Å, and lies 0.8 Å off the site. At a charge of +1, with one unpaired electron and 47% of the atoms' spin on one Si, it has 2 Si at 2.26 to 2.35 Å and 1 S at 2.31 Å, where S had 2 Si at 2.15 Å, and lies 1.1 Å off the site. At a charge of +2, it has 2 S at 2.26 to 2.33 Å and 2 Si at 2.29 to 2.38 Å, where S had 2 Si at 2.15 Å, and lies 1.5 Å off the site.", "At a charge of +1 the defect can capture an electron from the conduction-band bottom, which frees 2.57 eV. The atoms then move, by 4.1 amu^½ Å in mass-weighted distance, and give 0.61 eV to phonons, so the emission peaks at 1.96 eV. Of that relaxation, 0.08 eV is the correction for the cell's size, mostly for the ions' polarisation beyond it. The motion and its forces are only those within the cell. By the forces that set off that motion, the phonons' mean energy is 35 meV, and so the Huang–Rhys factor is 17. That makes the band 0.35 eV wide at half its height in the cold, and 0.45 eV at 300 K. The two states' parabolas cross 1.6 eV up, which is the classical barrier to capture without light. Any error in HSE06's gap passes into these energies. Stiff modes rule the phonons' mean energy, so the Huang–Rhys factor is a lower bound. In our tests in GaN, this method's emission peaks were 0.15 to 0.9 eV too low.", "Only the nearest neighbours are listed, so longer bonds may be left out. HSE06 often makes so wide a gap too narrow, by a few tenths of an eV or, in the widest, by over 2 eV, so levels may lie further from one edge or both than is given, and one just inside the true gap may be missed. The edges' error also passes into the formation energies of charged states, and of those with a shallow or localised carrier.", "The remaining notes are on the crystal's structure and ground state.", "The crystal lies 18 meV per atom above another structure of this formula, one built by analogy with a form of GeS₂, in space group P2_1/c too, whose strongest bonds, judged by their lengths, form layers.", "Another structure of this formula, a measured one (COD 1010272) in space group Ibam, whose strongest bonds, judged by their lengths, form chains, lies 16 meV per atom below the crystal."], "on_the_method": {"known_error": "This sort of defect wasn't checked systematically, but donors' levels deeper than 0.1 eV were 0.4 eV from measured ones on average, and anion vacancies' 0.6 eV; formation energies were 0.5 eV off for Schottky and Frenkel pairs, nearly all in halides, and a like calculation of neutral oxygen vacancies was 0.8 eV off."}}, "run_times": {"this_property": ["Our DFT code, r²SCAN single point (36 atoms, 12 k-points): 10 s on 4 vCPUs (AMD EPYC).", "Our DFT code, HSE06 single point with band energies (36 atoms, 9 k-points, bands at 1 k-point): 1.7 min on 32 vCPUs (AMD EPYC).", "Our DFT code, r²SCAN single point with band energies (36 atoms, 24 k-points, bands at 4 k-points): 14 s on 16 vCPUs (AMD EPYC).", "Our DFT code, r²SCAN DFPT Γ-point phonons, permittivity and Born charges with their ground state (36 atoms, 12 k-points, further k-points of its own for the field's response): 2.0 min on 16 vCPUs (AMD EPYC).", "pydefect, finite-size charge corrections, 28 runs: 2 to 6 s each on 4 vCPUs (AMD EPYC), summing to 80 s.", "Its runs, timed or not, include those on the perfect crystal, and any on an element, but not those behind its hull of competing phases."]}}